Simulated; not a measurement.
{"material": "Hf0.5Zr0.5O2, as a (001) film at +2% biaxial strain", "series": ["Hf0.5Zr0.5O2, in a cell of 32 formula units, as a (001) film: the strain changes", "Fluorite oxides, in a cell of 32 formula units, as a (001) film at +2% strain: the host changes", "Hf0.5Zr0.5O2, in a cell of 32 formula units, as a film at +2% strain: the film's plane changes"], "method": "Plane-wave PAW DFT in our DFT code, with static nuclei, in a neutral periodic cell of 32 formula units, Hf16Zr16O64. Structures were searched with the learned potential PET-MAD, which also proposed the steps, and relaxed on r²SCAN+rVV10's forces at the k-point (¼, ¼, ¼). Values in r²SCAN, PBEsol and LDA are each relaxed again in that functional, on its own lattice, and HSE06's are single points on the r²SCAN+rVV10 structures. Energies, gaps and charges are taken on four k-points that include Γ, after a search for lower electronic states, which also tries spin in the main method, and in the others if the gap is narrow. A gap is between the last filled and the first empty level there, a defect's included. The smooth cutoff is centred at 570 eV, or 510 eV in HSE06. The film is a bulk cell with no surfaces, whose plane is held at this strain from the same composition's stress-free polar phase (positive is tensile). It can stretch and shear out of that plane. The polar phase's long axis is a, its polar and spacer layers alternate along b, and its polar axis is c. Space groups are those of the pure oxides. Each phase was tested for a plateau by relaxing its atoms further, towards 0.001 eV/Å, and then its cell if they moved, and any fall of over 0.5 meV per formula unit was kept. The cations are in one fixed quasi-random arrangement. Coordinations are Hoppe's effective ones, with their weighted bond lengths. Each rival phase is clamped to the same plane, in the lowest of the orientations that fit it best. The polar phase has the film's named orientation, and is listed again in its own lowest one, which is the fair match for its rivals. Lattices are in the first one's axes. The other methods keep the main one's orientations, which needn't be their lowest, as the functionals differ in how far they favour a denser one. A phase that wasn't found may last in an orientation that fits less well. Two cells' levels are lined up by the mean electrostatic potential at their O atoms. There is no vibrational, surface or interface energy.", "known_errors": ["The checks against measurements give mean differences, for r²SCAN+rVV10 unless another method is named. Our marks were set beforehand. A value's is in brackets, and changes between compositions or stresses have to be within 50% of their size, with 80% going the right way.", "The polar phase's lattice constants, against measured ones of HfO2 with Ce, Y or Zr and of ZrO2: 0.6% off on 16 values (mark 1%). This met our marks.", "The HSE06 gap, against a film of Hf0.5Zr0.5O2: 6% too high on 1 value (mark 10%). This met our marks.", "The tetragonal phase's energy over the monoclinic's at 0 K, against the heats of that change in hot HfO2 and ZrO2: 28% too high on 2 values (mark 30%); the change is 98% off. This missed our marks.", "Whether the dopants with which one lab found a high remanent polarisation (Y, La, Sr, Ba, Nd, Sm and Er) favour polar over monoclinic HfO2, at 6.25%, more than those with a low one (Al, Ga, In, Mg, Co and Ni): 42 of 42 pairs go the right way. This met our marks. The order within either group wasn't tested.", "Which way HfO2's phases move with more Y, Sr, Ba, Mg or Ce, against experiment: 5 of 6 go the right way. This met our marks. The wrong one is Mg's.", "Other dopants weren't checked, nor the effects of vacancies or strain.", "VASP's r²SCAN+rVV10 differs by 6% on 23 energies (of 36 meV per formula unit on average).", "In undoped crystals, on 33 energies (of 47 meV per formula unit on average), the differences from the RPA are 6% for r²SCAN+rVV10, 33% for r²SCAN, 13% for PBEsol, 35% for LDA and 50% for HSE06.", "A doped cell's stress-free phases are searched twice, the second time harder. So a lower form may remain.", "Another quasi-random arrangement of the dopants changed 84 energies between phases by 24% on average, and 28 meV per formula unit at most."], "energy_over_the_polar_phase_meV_per_formula_unit": {"monoclinic (P2₁/c)": {"r²SCAN+rVV10": -70.7, "r²SCAN": -87.9, "PBEsol": -87.8, "LDA": -76.8, "HSE06": -97.8, "methods_agree_on_the_sign": "yes"}, "antipolar orthorhombic (Pbca)": {"r²SCAN+rVV10": -23.2, "r²SCAN": -16.4, "PBEsol": -20.3, "LDA": -24.4, "HSE06": -12.1, "methods_agree_on_the_sign": "yes"}, "best-oriented polar": {"r²SCAN+rVV10": -12.2, "r²SCAN": -12.3, "PBEsol": -11.0, "LDA": -10.4, "HSE06": -11.6, "methods_agree_on_the_sign": "yes"}}, "lowest_of_these": {"r²SCAN+rVV10": "monoclinic", "r²SCAN": "monoclinic", "PBEsol": "monoclinic", "LDA": "monoclinic", "HSE06": "monoclinic"}, "changes": {"from": "Hf0.5Zr0.5O2, as a (001) film at 0% biaxial strain", "the monoclinic (P2₁/c) phase's energy over that of the polar phase in the film's named orientation, in meV per formula unit": {"r²SCAN+rVV10": -36.4, "r²SCAN": -39.7, "PBEsol": -37.1, "LDA": -37.0, "HSE06": -42.0, "methods_agree_on_the_sign": "yes"}, "the antipolar orthorhombic (Pbca) phase's energy over that of the polar phase in the film's named orientation, in meV per formula unit": {"r²SCAN+rVV10": -7.3, "r²SCAN": -4.7, "PBEsol": -7.1, "LDA": -9.0, "HSE06": -3.1, "methods_agree_on_the_sign": "yes"}, "the best-oriented polar phase's energy over that of the polar phase in the film's named orientation, in meV per formula unit": {"r²SCAN+rVV10": -12.2, "r²SCAN": -12.3, "PBEsol": -11.0, "LDA": -10.4, "HSE06": -11.6, "methods_agree_on_the_sign": "yes"}, "the polar phase's gap, in eV": {"r²SCAN+rVV10": -0.02, "r²SCAN": 0.01, "PBEsol": 0.0, "LDA": -0.02, "HSE06": -0.02, "methods_agree_on_the_sign": "too close to tell"}, "the polar phase's last filled and first empty levels, in eV": {"HSE06": [-0.02, -0.04]}}, "phases": {"polar orthorhombic (Pca2₁)": {"search": "PET-MAD relaxed 1 start, of which 1 kept this phase, and r²SCAN+rVV10 refined 1.", "r²SCAN+rVV10": {"a_b_c_A": [5.355, 5.141, 5.006], "volume_per_cation_site_A3": 34.45, "by_element": {"Hf": {"coordination": 6.6, "bond_A": 2.145, "bader_charge_e": 2.73}, "Zr": {"coordination": 6.6, "bond_A": 2.157, "bader_charge_e": 2.69}, "O": {"coordination": 3.4, "bond_A": 2.151, "bader_charge_e": -1.36}}, "mean_anion_shifts_from_fluorite_A": {"tetragonal_along_a": 0.378, "polar_along_c": 0.264, "antipolar_along_c": 0.267}, "mean_stress_in_the_plane_GPa": 8.5}, "r²SCAN": {"a_b_c_A": [5.372, 5.152, 5.024]}, "PBEsol": {"a_b_c_A": [5.347, 5.135, 4.996]}, "LDA": {"a_b_c_A": [5.302, 5.097, 4.949]}, "gap_eV": {"r²SCAN+rVV10": 4.56, "r²SCAN": 4.59, "PBEsol": 4.03, "LDA": 4.04, "HSE06": 5.7}}, "monoclinic (P2₁/c)": {"search": "PET-MAD relaxed 4 starts, of which 4 kept this phase, and r²SCAN+rVV10 refined 1.", "r²SCAN+rVV10": {"a_b_c_A": [5.355, 5.141, 5.135], "angles_deg": [90.0, 99.6, 90.0], "volume_per_cation_site_A3": 34.84, "by_element": {"Hf": {"coordination": 6.7, "bond_A": 2.126, "bader_charge_e": 2.72}, "Zr": {"coordination": 6.7, "bond_A": 2.138, "bader_charge_e": 2.69}, "O": {"coordination": 3.4, "bond_A": 2.134, "bader_charge_e": -1.35}}, "mean_stress_in_the_plane_GPa": -0.1}, "r²SCAN": {"a_b_c_A": [5.372, 5.152, 5.147], "angles_deg": [90.0, 99.6, 90.0]}, "PBEsol": {"a_b_c_A": [5.347, 5.135, 5.131], "angles_deg": [90.0, 99.9, 90.0]}, "LDA": {"a_b_c_A": [5.302, 5.097, 5.091], "angles_deg": [90.0, 100.0, 90.0]}, "gap_eV": {"r²SCAN+rVV10": 4.3, "r²SCAN": 4.34, "PBEsol": 3.74, "LDA": 3.72, "HSE06": 5.4}, "last_filled_and_first_empty_levels'_shifts_from_the_polar_phase_eV": {"HSE06": [0.07, -0.23]}}, "antipolar orthorhombic (Pbca)": {"search": "PET-MAD relaxed 2 starts, of which 2 kept this phase, and r²SCAN+rVV10 refined 1.", "r²SCAN+rVV10": {"a_b_c_A": [5.355, 5.141, 4.934], "volume_per_cation_site_A3": 33.96, "by_element": {"Hf": {"coordination": 6.8, "bond_A": 2.15, "bader_charge_e": 2.73}, "Zr": {"coordination": 6.8, "bond_A": 2.162, "bader_charge_e": 2.69}, "O": {"coordination": 3.4, "bond_A": 2.153, "bader_charge_e": -1.36}}, "mean_stress_in_the_plane_GPa": 7.7}, "r²SCAN": {"a_b_c_A": [5.372, 5.152, 4.948]}, "PBEsol": {"a_b_c_A": [5.347, 5.135, 4.927]}, "LDA": {"a_b_c_A": [5.302, 5.097, 4.886]}, "gap_eV": {"r²SCAN+rVV10": 4.44, "r²SCAN": 4.42, "PBEsol": 3.88, "LDA": 3.91, "HSE06": 5.57}, "last_filled_and_first_empty_levels'_shifts_from_the_polar_phase_eV": {"HSE06": [-0.13, -0.26]}}, "tetragonal (P4₂/nmc)": {"search": "PET-MAD relaxed 1 start, of which 1 kept this phase, and r²SCAN+rVV10 refined 1.", "not_found": "In r²SCAN+rVV10 it distorted past our own limits for counting it as that phase. It ended 0.34 Å rms from the pure tetragonal phase, with 0 atoms over 0.7 Å from its sites, and 45% of the way to the polar phase. That end lies at +23.5 meV per formula unit from the polar phase."}, "non-polar orthorhombic (Pbcn)": {"search": "PET-MAD relaxed 2 starts, of which 0 kept this phase, and r²SCAN+rVV10 refined 1.", "not_found": "In r²SCAN+rVV10 it relaxed to a structure nearer to the polar phase. It ended 0.04 Å rms from the pure polar phase, with 0 atoms over 0.7 Å from its sites, and 7% of the way to the Pbcn phase. That end lies at -12.2 meV per formula unit from the polar phase."}, "best-oriented polar": {"search": "PET-MAD relaxed 2 starts, of which 2 kept this phase, and r²SCAN+rVV10 refined 2.", "r²SCAN+rVV10": {"a_b_c_A": [5.355, 5.141, 4.98], "volume_per_cation_site_A3": 34.28, "by_element": {"Hf": {"coordination": 6.7, "bond_A": 2.141, "bader_charge_e": 2.73}, "Zr": {"coordination": 6.6, "bond_A": 2.154, "bader_charge_e": 2.69}, "O": {"coordination": 3.4, "bond_A": 2.147, "bader_charge_e": -1.36}}, "mean_stress_in_the_plane_GPa": 6.5}, "r²SCAN": {"a_b_c_A": [5.372, 5.152, 4.995]}, "PBEsol": {"a_b_c_A": [5.347, 5.135, 4.972]}, "LDA": {"a_b_c_A": [5.302, 5.097, 4.929]}, "gap_eV": {"r²SCAN+rVV10": 4.51, "r²SCAN": 4.53, "PBEsol": 3.96, "LDA": 3.95, "HSE06": 5.64}, "last_filled_and_first_empty_levels'_shifts_from_the_polar_phase_eV": {"HSE06": [-0.02, -0.08]}}}, "r²SCAN+rVV10_structure_of_the_polar_phase": {"cell_A": [[10.711, 0.0, 0.0], [0.0, 10.281, 0.0], [-0.009, 0.013, 10.011]], "fractional_positions": {"Hf": "0.0156 0.0077 0.0002; 0.0155 0.0083 0.4997; 0.9837 0.2416 0.7494; 0.0157 0.5079 0.5007; 0.9845 0.7423 0.2506; 0.2658 0.2429 0.5001; 0.2657 0.7422 0.4998; 0.4841 0.2430 0.2506; 0.4845 0.2428 0.7505; 0.5160 0.5076 0.0003; 0.5159 0.5074 0.5002; 0.4842 0.7416 0.2501; 0.7342 0.0083 0.7502; 0.7654 0.2416 0.9995; 0.7654 0.2422 0.5001; 0.7658 0.7427 0.0006", "Zr": "0.9846 0.2426 0.2504; 0.0141 0.5075 0.9994; 0.9843 0.7436 0.7501; 0.2348 0.0066 0.2503; 0.2344 0.0080 0.7491; 0.2652 0.2427 0.9997; 0.2350 0.5075 0.2504; 0.2350 0.5070 0.7494; 0.2648 0.7420 0.9995; 0.5153 0.0075 0.0000; 0.5149 0.0083 0.4993; 0.4855 0.7422 0.7497; 0.7351 0.0074 0.2494; 0.7346 0.5070 0.2502; 0.7349 0.5064 0.7503; 0.7655 0.7432 0.4998", "O": "0.1376 0.1399 0.1243; 0.1122 0.1416 0.3755; 0.1372 0.1430 0.6241; 0.1104 0.1416 0.8742; 0.0669 0.4078 0.1781; 0.1811 0.4079 0.4296; 0.0658 0.4077 0.6783; 0.1822 0.4083 0.9286; 0.1373 0.6419 0.1258; 0.1117 0.6425 0.3756; 0.1385 0.6414 0.6239; 0.1119 0.6416 0.8749; 0.0668 0.9070 0.1774; 0.1820 0.9080 0.4296; 0.0661 0.9095 0.6772; 0.1815 0.9087 0.9281; 0.3889 0.1093 0.1253; 0.3619 0.1106 0.3747; 0.3880 0.1105 0.6244; 0.3624 0.1097 0.8741; 0.3173 0.3414 0.1788; 0.4312 0.3437 0.4274; 0.3171 0.3411 0.6777; 0.4328 0.3433 0.9268; 0.3890 0.6082 0.1245; 0.3622 0.6096 0.3747; 0.3882 0.6087 0.6234; 0.3628 0.6080 0.8748; 0.3180 0.8411 0.1787; 0.4320 0.8422 0.4273; 0.3165 0.8419 0.6768; 0.4318 0.8426 0.9274; 0.6381 0.1427 0.1247; 0.6121 0.1439 0.3749; 0.6384 0.1425 0.6252; 0.6128 0.1424 0.8743; 0.5661 0.4080 0.1780; 0.6815 0.4080 0.4296; 0.5660 0.4077 0.6777; 0.6818 0.4073 0.9294; 0.6377 0.6421 0.1248; 0.6109 0.6416 0.3749; 0.6378 0.6405 0.6247; 0.6121 0.6414 0.8759; 0.5672 0.9073 0.1788; 0.6824 0.9091 0.4286; 0.5675 0.9093 0.6789; 0.6831 0.9078 0.9277; 0.8880 0.1086 0.1235; 0.8621 0.1093 0.3752; 0.8877 0.1082 0.6241; 0.8617 0.1082 0.8741; 0.8167 0.3420 0.1762; 0.9306 0.3436 0.4285; 0.8167 0.3403 0.6781; 0.9314 0.3414 0.9266; 0.8880 0.6100 0.1250; 0.8632 0.6091 0.3750; 0.8887 0.6084 0.6248; 0.8610 0.6098 0.8754; 0.8172 0.8411 0.1784; 0.9328 0.8438 0.4268; 0.8166 0.8430 0.6784; 0.9319 0.8427 0.9294"}}, "run_times": ["one phase's search with PET-MAD, and its r²SCAN+rVV10 relaxations in our DFT code, 5 runs (96 atoms): 59 to 85 s each on 4 vCPUs (AMD EPYC).", "tighter r²SCAN+rVV10 relaxations of the phases in our DFT code, 5 runs (96 atoms): 71 to 124 s each on 8 vCPUs (AMD EPYC, Intel Xeon).", "one phase's r²SCAN+rVV10 relaxations in our DFT code as a clamped film, with starts and steps from PET-MAD, 6 runs (96 atoms): 87 to 210 s each on 4 vCPUs (AMD EPYC).", "r²SCAN+rVV10 single points in our DFT code, with a search for lower electronic states and Bader charges (96 atoms): 671 s on 16 vCPUs (AMD EPYC).", "the phases, bands and saddle relaxed again in r²SCAN, in our DFT code, with steps from PET-MAD (96 atoms): 2,517 s on 8 vCPUs (AMD EPYC).", "tighter r²SCAN relaxations of the phases in our DFT code (96 atoms): 159 s on 8 vCPUs (AMD EPYC).", "r²SCAN single points in our DFT code, with a search for lower electronic states (96 atoms): 234 s on 16 vCPUs (AMD EPYC).", "the phases, bands and saddle relaxed again in PBEsol, in our DFT code, with steps from PET-MAD (96 atoms): 898 s on 8 vCPUs (AMD EPYC).", "tighter PBEsol relaxations of the phases in our DFT code (96 atoms): 261 s on 8 vCPUs (AMD EPYC).", "PBEsol single points in our DFT code, with a search for lower electronic states (96 atoms): 60 s on 16 vCPUs (AMD EPYC).", "the phases, bands and saddle relaxed again in LDA, in our DFT code, with steps from PET-MAD (96 atoms): 2,441 s on 8 vCPUs (AMD EPYC).", "tighter LDA relaxations of the phases in our DFT code (96 atoms): 171 s on 8 vCPUs (AMD EPYC).", "LDA single points in our DFT code, with a search for lower electronic states (96 atoms): 62 s on 16 vCPUs (AMD EPYC).", "HSE06 single points in our DFT code, with a search for lower electronic states (96 atoms): 65 s on one H200.", "HSE06 single points in our DFT code, with a search for lower electronic states (96 atoms): 59 s on one H100."]}